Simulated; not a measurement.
{"formula": "BaSnS2", "space_group": "Pmn2_1", "property": "band gap", "method": {"name": "HSE06, without phonons or spin–orbit coupling, but for the values that name the coupling", "program": "dft", "known_error": "In our tests on 150 semiconductors to which it gave 1 to 4 eV, HSE06 missed the measured gap by 0.3 eV on average, and was up to about 1 eV too narrow in ionic ones."}, "notes": ["HSE06's band edges were sought on its k-mesh, at points where the ground state's bands lie at or near their edges, and where its own levels pointed to a narrower gap. So a place that symmetry doesn't fix is usually taken from those bands, and is only rough.", "The change that spin–orbit coupling makes to the gap is from HSE06 made self-consistent with it.", "Coordinates of k are in the reciprocal axes of the conventional cell."], "values": {"band_gap_eV": 1.38, "gap_type": "direct", "valence_top_at": "near k = (0, 0.49, 0.41)", "conduction_bottom_at": "near k = (0, 0.49, 0.41)", "least_direct_gap_eV": 1.38, "band_gap_with_spin_orbit_eV": 1.35, "least_direct_gap_with_spin_orbit_eV": 1.35}, "measured": ["Measured on BaSnS2 (monoclinic, P21/c): band gap 2.4 eV."], "structure": {"cell": {"a": 4.239, "b": 11.808, "c": 4.549}, "sites": [["Ba", "2a", 0, 0.1425, 0], ["Sn", "2a", 0, 0.6285, 0.1316], ["S", "2a", 0, 0.3954, 0.2823], ["S", "2a", 0, 0.8749, 0.9914]], "relaxed_in": "r²SCAN+rVV10", "starting_structure": "a calculated one from the Open Quantum Materials Database"}, "ground_state": {"method": "r²SCAN+rVV10", "program": "dft", "energy_above_hull_meV_per_atom": 106, "band_gap_eV": 1.05, "band_gap_with_spin_orbit_eV": 1.03, "magnetic_order": "none"}, "notes_on_the_results": {"notes": ["The remaining notes are on the crystal's structure and ground state.", "The crystal lies 106 meV per atom above another structure of this formula, a measured one (COD 2106986) in space group P2_1/c."]}, "run_times": {"this_property": ["HSE06 single point with band energies, 2 runs (8 atoms): 12 s (18 k-points, bands at 1 k-point) and 28 s (72 k-points, bands at 4 k-points) on 16 vCPUs (Intel Xeon).", "HSE06+SOC single point with band energies (8 atoms, 18 k-points, bands at 1 k-point): 45 s on 16 vCPUs (Intel Xeon).", "Together these used 23 vCPU-minutes."]}}